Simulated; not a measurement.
{"formula": "Ba2MgSb2", "space_group": "Ibam", "property": "refractive index and optical absorption", "method": {"name": "r²SCAN+rVV10 by independent particles, moved to HSE06's gap, without excitons, local fields, phonons or spin–orbit coupling", "program": "dft", "known_error": "In our tests on 54 crystals with direct gaps over 1.2 eV, it missed the refractive index measured below the gap by 3% on average, while Abbe numbers were about a quarter too high, and absorption near the edge was often only half the measured."}, "notes": ["If p, d or f levels of Sb form a band edge, spin–orbit coupling mixes them, which can shrink the spread between polarisations.", "The onsets share the error of HSE06's gap. In our tests on 150 semiconductors to which it gave 1 to 4 eV, HSE06 missed the measured gap by 0.3 eV on average, and was up to about 1 eV too narrow in ionic ones.", "Coordinates of k are in the reciprocal axes of the conventional cell.", "The remaining notes are on the crystal's structure and ground state.", "Without spin–orbit coupling, a narrow gap in r²SCAN+rVV10 of a compound of Sb, Te, Hg or Tl can be too wide as well as too narrow."], "caution": "Some of these results are doubtful; see the notes after them.", "structure": {"cell": {"a": 7.424, "b": 14.312, "c": 7.047}, "sites": [["Ba", "8j", 0.1887, 0.3589, 0], ["Mg", "4a", 0, 0, 0.25], ["Sb", "8j", 0.2141, 0.1128, 0]], "relaxed_in": "r²SCAN+rVV10", "starting_structure": "a guess, made by putting other elements into another crystal's structure, and relaxing or resizing it with learned potentials"}, "values": {"refractive_index_at_long_wavelengths": 2.97, "electronic_permittivity": 8.84, "refractive_index_at_589_nm": 3.58, "refractive_index_at_589_nm_by_polarisation": {"along a": 3.67, "along b": 3.7, "along c": 3.37}, "birefringence_at_long_wavelengths": 0.138, "birefringence_at_589_nm": 0.333, "abbe_number": null, "onset_of_direct_absorption_at_1_per_μm_eV": 1.25, "onset_above_band_gap_eV": 0.08, "onset_of_direct_absorption_at_10_per_μm_eV": 2.0, "direct_absorption_at_589_nm_per_μm": 11, "efficiency_of_an_ideal_solar_cell_0.5_μm_thick_by_direct_absorption_percent": 30.0}, "ground_state": {"method": "r²SCAN+rVV10", "program": "dft", "energy_above_hull_meV_per_atom": 0, "magnetic_order": "none"}, "notes_on_the_results": {"notes": ["Every transition is moved up by 0.26 eV, which makes the least direct gap 1.17 eV, as in HSE06. That is also its band gap.", "The transition across r²SCAN+rVV10's least direct gap, at the zone-boundary point k = (0, 1, 0), is allowed: its Kane energy 2|p|²/m is 1.20 eV, as a mean over polarisations (0.00 along a, 0.00 along b and 3.6 along c).", "Some polarisation reaches 1 per μm at 1.18 eV, and at 1.49 eV all of them do, a spread of 0.31 eV. By axis, it is first reached at 1.47 eV along a, 1.49 eV along b and 1.18 eV along c.", "Up to 8 eV, the mean ε₂, smoothed, has a peak of 13 at 4.1 eV.", "Light of 589 nm lies above the direct gap, so the index there is the real part of a complex one, which we haven't tested and which can change fast with the wavelength. The mean index rises by 0.0522 from 656 to 486 nm, for an Abbe number of 49.4, which doesn't count, since the crystal absorbs at or near those wavelengths.", "Sunlight (AM1.5G) offers 41.5 mA/cm² above the band gap of 1.17 eV, of which a film 500 nm thick on a mirror, with no reflection at its front, absorbs 37.3. With only the radiative loss of a perfect absorber with that gap, a film's efficiency would be 30.0%.", "Spin–orbit coupling, which is left out, narrows the band gap by 0.12 eV, but hardly changes the least direct one."]}, "run_times": {"this_property": ["HSE06 single point with band energies (10 atoms, 48 k-points, bands at 5 k-points): 36 s on 16 vCPUs (AMD EPYC).", "r²SCAN+rVV10 single point with independent-particle optics, 2 runs (10 atoms, 96 k-points): 46 s (1 k-point for the optics, 38 empty bands) and 11 min (84 empty bands) on 4 vCPUs (AMD EPYC).", "Together these used 57 vCPU-minutes."]}}